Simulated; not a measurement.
{"formula": "SrAg3In3", "space_group": "Pmmn", "property": "Bader charges", "method": {"name": "r²SCAN, with Bader's analysis of the density", "program": "our DFT code", "known_error": "In our tests on over 100 crystals, our DFT code's and VASP's mean charges of an element differed by 0.01 e in the median, and by about 0.3 e at most, in perchlorates, where our DFT code's match a calculation with all the electrons."}, "notes": ["Sites are numbered by element in the order of the structure's list, and are given only where an element's atoms differ by 0.05 e or more.", "A Bader charge is not an oxidation state: in a salt it's usually smaller, and in an alloy it also counts how the atoms share the space.", "Our own script averages the atoms' charges, and gives any maximum of the density on a bond between two like atoms of a non-metal or metalloid to those atoms.", "Electrons between the atoms, as in an electride, count as an atom's unless the density has a maximum there."], "values": {"mean_charges_e": {"Sr": 1.42, "Ag": -0.56, "In": 0.09}, "charges_of_unlike_sites_e": {"Ag1": -0.65, "Ag2": -0.52, "In1": 0.29, "In2": -0.01}, "mean_basin_volumes_Å3": {"Sr": 20.8, "Ag": 24.0, "In": 24.5}}, "structure": {"origin_choice": 2, "cell": {"a": 4.664, "b": 7.763, "c": 9.196}, "sites": [["Sr", "2a", 0.25, 0.25, 0.2427], ["Ag", "2b", 0.25, 0.75, 0.4495], ["Ag", "4e", 0.25, 0.0322, 0.9187], ["In", "2b", 0.25, 0.75, 0.1284], ["In", "4e", 0.25, 0.0542, 0.6174]], "relaxed_in": "r²SCAN", "starting_structure": "a calculated one from the Open Quantum Materials Database"}, "ground_state": {"method": "r²SCAN", "program": "our DFT code", "energy_above_hull_meV_per_atom": 12, "magnetic_order": "none"}, "run_times": {"this_property": ["Our DFT code, r²SCAN single point with Bader charges (14 atoms, 280 k-points): 21 s on 16 vCPUs (AMD EPYC)."]}}